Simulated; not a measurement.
{"formula": "Fe5Pt4", "space_group": "I4/mmm", "property": "orbital make-up of the electronic states", "method": {"name": "r²SCAN, with Löwdin's projections of the states", "program": "our DFT code", "known_error": "In our tests on 61 crystals, our DFT code and VASP agreed within 0.05 eV on a centre and 1 point on a share nine times in ten, but another choice of orbitals often changes a share by 10 to 60% of itself, and typically moves a centre by 0.1 eV, or by 0.3 for an early metal's d and 0.7 for a metal's p."}, "notes": ["Our DFT code projects the states on free atoms' orbitals, made orthogonal by Löwdin's method, and our own script averages over energy, so counts and shares are approximate.", "A shell's centre is the mean energy of the middle 80% of its filled states, over all its element's atoms, and its marks are the means around their 10% and 90% points. Its count includes its share of the bonds, so a formally empty shell has one too.", "Energies are from the Fermi level, and states are counted down to −12 eV. A shell may have gaps between its marks, so its centre is a mean and needn't be a level. Weight in a distant band can pull a mark far out, and the centre too.", "Densities of states are of both spins, and are converged to about 5%, except beside narrow peaks and in dips. Those at the Fermi level are averaged over about 0.1 eV, so beside a steep edge they take in its tail.", "The rest of the states lies in shells that aren't named, such as most elements' outer s, or in no orbital, as between the atoms. Most metals' empty p shells aren't projected on, so their neighbours' counts and shares take in part of that weight.", "These states are calculated without spin–orbit coupling, which would split Pt 5d.", "The remaining notes are on the crystal's structure and ground state.", "r²SCAN puts the magnetic metals Cr, Fe and Co too low in energy beside many of their compounds, so one that has been made can seem unstable, most of all where that element is among its competing phases.", "r²SCAN can give a metal moments that are too large, or that the real one lacks, and can choose the wrong order."], "structure": {"cell": {"a": 8.024, "c": 3.867}, "sites": [["Fe", "2a", 0, 0, 0], ["Fe", "8i", 0.3327, 0, 0], ["Pt", "8h", 0.3322, 0.3322, 0]], "relaxed_in": "r²SCAN", "starting_structure": "a calculated one from the Alexandria database"}, "values": {"filled_shells": {"Fe 3d": {"electrons_per_atom": 6.6, "centre_eV": -3.24, "lower_mark_eV": -5.4, "upper_mark_eV": -0.9}, "Pt 5d": {"electrons_per_atom": 9.0, "centre_eV": -3.76, "lower_mark_eV": -6.1, "upper_mark_eV": -1.2}}, "states_at_the_fermi_level_per_eV_per_atom": 0.38, "mean_states_per_eV_per_atom_in_ranges_from_the_fermi_level": {"−1.5 to 0 eV": 0.94, "−0.3 to 0 eV": 0.58, "0 to 0.3 eV": 0.57, "0 to 1.5 eV": 0.76}, "shares_at_the_fermi_level_percent": {"Fe 3d": 53, "Pt 5d": 21, "the rest": 27}, "states_at_the_fermi_level_per_eV_per_atom_of_its_element": {"Fe 3d": 0.36, "Pt 5d": 0.18}}, "ground_state": {"method": "r²SCAN", "program": "our DFT code", "energy_above_hull_meV_per_atom": 74, "magnetic_order": "ferromagnetic"}, "notes_on_the_results": {"notes": ["Within 1.5 eV of the Fermi level the density of states, per eV and atom and averaged over about 0.1 eV, is highest (1.52) at the lower end of that range. Within 1.5 eV of the Fermi level it is lowest (0.37) at +0.05 eV.", "The remaining notes are on the crystal's structure and ground state.", "Another structure of this formula, one from Alexandria in space group I4/mmm too but with its atoms arranged differently, lies 12 meV per atom below the crystal."]}, "run_times": {"this_property": ["Our DFT code, r²SCAN single point with density of states (9 atoms, 10×10×10 k-mesh, 19×19×19 k-mesh for the density of states, spin-polarised): 97 s on 16 vCPUs (AMD EPYC)."]}}